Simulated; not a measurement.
{"material": "amorphous Zr₆₇W₂₈Si₅", "nominal_atomic_percent": {"Si": 5.0, "W": 28.0, "Zr": 67.0}, "how_its_cells_were_made": "The learned potential PET-MAD-S 1.6 cooled 6 melts of about 100 atoms (starting temperature 2600 to 3000 K) at 29 to 33 K/ps, with its pressure corrected to DFT's, to 45% of their starting temperature, and then to 300 K in a few ps. VASP, in r²SCAN at one k-point, without spin, then relaxed each glass's atoms and volume at 0 K. So fast a quench leaves more disorder than a real glass has, and the composition may really crystallise or unmix.", "cell": "Number 2 of 5. One cell's values scatter about the glass's.", "atoms_in_the_cell": {"Si": 5, "W": 28, "Zr": 67}, "structure": {"method": "A learned potential's quench, relaxed in r²SCAN by VASP.", "cubic_cell_side_angstrom": 12.765, "positions_angstrom": {"Si": [[1.5, 5.34, 5.32], [8.35, 8.46, 3.28], [4.35, 11.18, 4.99], [2.0, 0.22, 7.46], [11.38, 3.53, 8.51]], "W": [[6.69, 4.65, 4.11], [0.27, 1.42, 8.89], [11.85, 4.75, 4.58], [9.28, 4.52, 4.24], [2.81, 1.67, 2.15], [11.59, 8.09, 11.69], [3.71, 6.41, 0.44], [9.29, 4.21, 12.41], [3.54, 8.97, 4.07], [5.1, 9.92, 9.28], [1.0, 5.75, 11.32], [5.63, 2.6, 5.54], [11.0, 2.78, 6.07], [3.51, 3.84, 5.29], [5.39, 2.89, 10.18], [3.72, 8.84, 1.42], [8.36, 3.18, 2.09], [1.86, 10.79, 0.14], [10.02, 10.9, 8.0], [0.87, 4.4, 9.24], [5.15, 7.4, 8.51], [10.58, 9.26, 9.82], [12.17, 10.94, 0.96], [12.3, 5.61, 7.17], [8.18, 0.66, 2.64], [11.47, 5.82, 0.07], [0.53, 10.0, 10.9], [12.35, 6.38, 2.54]], "Zr": [[4.68, 10.58, 12.26], [5.58, 0.06, 10.29], [11.6, 10.37, 4.98], [7.94, 7.96, 8.5], [0.04, 10.91, 8.18], [0.5, 12.47, 3.11], [8.7, 9.68, 5.66], [7.12, 12.08, 0.5], [10.7, 5.8, 9.88], [4.12, 3.41, 12.67], [7.1, 2.2, 12.37], [3.91, 5.28, 10.35], [0.63, 1.18, 0.61], [10.29, 1.01, 8.18], [2.62, 5.91, 7.76], [6.53, 12.62, 5.16], [7.37, 11.37, 7.97], [12.11, 12.54, 10.9], [7.26, 8.97, 0.87], [7.24, 5.16, 10.11], [8.85, 12.53, 10.39], [8.27, 2.35, 5.3], [10.72, 1.45, 3.42], [9.56, 11.1, 2.67], [2.49, 11.89, 10.04], [10.59, 7.3, 4.62], [9.03, 6.08, 2.05], [1.39, 4.47, 0.86], [11.24, 3.69, 1.75], [10.04, 1.07, 0.33], [7.5, 6.88, 5.5], [2.94, 9.24, 7.72], [6.33, 10.36, 3.21], [3.15, 1.04, 4.96], [3.41, 11.55, 2.47], [8.82, 7.21, 11.78], [9.09, 2.85, 10.04], [10.85, 8.02, 7.34], [11.95, 3.16, 11.29], [0.87, 9.36, 2.9], [2.13, 2.42, 10.76], [0.46, 7.57, 9.22], [6.51, 5.14, 0.48], [10.72, 8.5, 1.68], [4.33, 4.28, 2.63], [1.02, 3.01, 3.66], [4.6, 12.24, 7.49], [5.69, 7.19, 2.81], [3.67, 2.56, 8.06], [5.66, 1.6, 2.64], [7.47, 9.95, 10.79], [6.92, 1.78, 8.09], [2.96, 8.47, 10.78], [2.43, 6.55, 3.02], [9.53, 12.43, 5.6], [5.72, 9.24, 6.32], [5.67, 7.59, 11.44], [0.91, 7.91, 5.72], [5.86, 4.76, 7.39], [9.96, 10.57, 12.3], [1.02, 3.09, 6.8], [1.73, 10.97, 5.42], [9.37, 4.9, 7.12], [4.2, 6.6, 5.48], [12.47, 0.43, 5.99], [1.11, 7.85, 0.45], [3.79, 0.52, 12.66]]}}, "density": {"method": "The volume that VASP's r²SCAN gave after the learned potential's quench.", "known_error": "Against 31 measured amorphous metals it was 3% high on average, and its root-mean-square error in a change was 9%.", "g_per_cm3": 9.1}, "resistivity": {"method": "Calculated by the Kubo–Greenwood formula, in r²SCAN without spin, by our plane-wave PAW DFT code, at 500 eV on a shifted 3×3×3 mesh. The formula's delta function is broadened to a half-width of 0.1 eV at 1/e of its height. The conductivity is averaged over the axes. The structure is VASP's relaxed one, with no thermal motion, so the temperature enters only by the Fermi function. Spin–orbit coupling, localisation beyond the cell, and a real sample's impurities, voids and surfaces are left out.", "known_error": "It narrowly missed our bar on 93 measured amorphous metals with under 40% of Mn, Fe and Co. It was about 10% low on average, and the root-mean-square error of the logarithm was 26% (32% among films), against 53% for one constant. By a split made afterwards, the 71 that are based on transition metals give 21% against 28%, with 83% of clearly different pairs in the right order, where our bar is 85%. All ten that measure over 300 µΩ cm came out at 0.4 to 0.7 of that. Only one of the 93 held nitrogen, and none was a boride or phosphide of an early transition metal.", "at_300_k_microohm_cm": 158.0, "at_other_broadenings_microohm_cm": {"0.05 eV": 168.0, "0.2 eV": 146.0, "0.4 eV": 141.0}, "notes_on_the_results": {"cautions": ["Among the checked alloys that were calculated at 100 to 200 µΩ cm, one constant did as well as this method (22%), so a small difference from another such alloy may not be real."]}}, "density_of_states": {"method": "Our sums over the same levels, in r²SCAN without spin, by our plane-wave PAW DFT code, each broadened by exp(−x²/s²) with s = 0.15 eV, and counting both spins.", "known_error": "It wasn't checked against measurements. A measured Sommerfeld coefficient is larger than the bare one, by the electrons' coupling to vibrations and spins.", "at_the_fermi_level_per_ev_and_atom": 0.97}, "run_times": ["r²SCAN ground state and Kubo–Greenwood sums in our DFT code (100 atoms): 349 s on 16 vCPUs (AMD EPYC)."]}